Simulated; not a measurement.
{"material": "amorphous SiO₂/largely crystalline HfO₂ with an oxide layer of P", "family": "dipole layers between amorphous silica and largely crystalline hafnia", "design": {"dopant": "P", "codopant": null, "share": 50}, "added_cations_1e14_per_cm2": {"P": 7.26}, "method": "Learned potentials made this structure. NEP89 quenched the two films, and PET-MAD relaxed them, and then, with every mass set to 25 u, melted the middle of the stack at 5000 K, held it at 3200 K for 4.5 ps, cooled it to 1400 K in 9 ps and then to 100 K, and relaxed it. r²SCAN at 500 eV (PAW, Γ point, dipole correction) then relaxed it for up to 12 steps, towards 0.12 eV/Å. Atoms tagged 0 stayed where the potentials put them, and those tagged 2 moved as one body. The undoped stacks' and crystalline oxides' values were calculated beforehand in the DFT code, with the same PAW files. A threshold shift is the vacuum step of a blank, which is the same stack with a layer of HfO₂, less this stack's. In trials with P alone, no chain of bonds joined the silica to the hafnia in 3 of 16 cells. The shift of such a cell is that of two separate faces with the oxide between them, and not of a bonded gate stack.", "check_against_measurements": "This method missed its check: for six elements, differences between mean shifts were 0.32 V off, where 0.25 was allowed and predicting no change gives 0.44. That supports a large change's direction, and not its size. The other quantities are unchecked. No measured shift was compared for P.", "limits": "There is no silicon channel, gate metal or fixed charge, and the layer was put at the interface by hand. The potentials have no explicit long-range electrostatics. PET-MAD's energies favour large dipoles more than r²SCAN's do, so it probably exaggerates differences between layers. The slab's free faces can set its gap. The melt's height is fixed by an assumed volume for each oxide, which the added thickness mostly repeats.", "note": "This is one small glass. Its step scatters from glass to glass by 0.6 to 1.2 V, depending on the layer, so only the mean of many is a prediction. A state's shares are as the DFT code divides it among the atoms, and another division would give other shares.", "zero_of_the_shifts": "The blank only adds HfO₂ to HfO₂, which should shift nothing, yet its vacuum step lies 0.26 ± 0.05 V from that of the stack with no layer, for an unknown cause. So the zero of these shifts is unsure by about that much, and those from the blank were mostly more negative than the measured ones.", "threshold_shift_of_all_cells_V": {"mean": -0.386, "standard_error": 0.126, "cells": 123, "mean_from_the_stack_with_no_layer": -0.117}, "r2SCAN": {"vacuum_step_hafnia_less_silica_eV": -1.659, "slab_gap_eV": 3.626, "highest_filled_state_shares": {"O": 0.94, "Si": 0.01, "Hf": 0.01, "P": 0.04}, "lowest_empty_state_shares": {"O": 0.44, "Si": 0.0, "Hf": 0.56, "P": 0.0}, "threshold_shift_V": 0.198, "largest_force_left_eV_per_angstrom": 1.039, "dopants": {"P": {"effective_coordination_number": 3.93, "oxygen_bond_angstrom": 1.535, "share_of_its_oxygens_on_Si": 0.3, "share_of_its_oxygens_on_Hf": 0.6}}, "Si_O_Si_bridges": 40, "oxygens_on_one_Si": 16, "O_O_bonds": 0}, "structure_from_the_learned_potentials": {"cell_angstrom": [10.5, 10.5, 30.0], "elements": "O Si O O O O O O O O O O O Si Si Si O O Si Si O O O O Si Si O Si Si O Si O Si O O O O Si O Si Si O O O Si O O O O O Si O O O O O O O Si O Si O Si O O Si Si Si Si O O O Hf O O Hf Hf O O O O O O O O O O O O Hf O O O Hf O Hf O O O O O O Hf O Hf O O Hf Hf Hf O O Hf O O O Hf Hf O O O O Hf O Hf Hf O Hf O Hf O Hf O O Hf Hf O O O Hf O O O Hf O O P O O O O P O P O O O P O P O O O P O O P O O O O P", "tags": "0110011100010000110011011111000110010011100000101001011000011110001100111112112222211121222111121121222111221121222211221121212211222112221112121111111111111111111111111111", "positions_angstrom": [[9.02, 7.674, 5.941], [8.176, 8.105, 12.021], [3.196, 7.01, 10.565], [6.569, 7.898, 8.551], [5.704, 0.952, 7.593], [8.024, 9.389, 12.938], [6.86, 7.164, 12.098], [2.605, 1.683, 9.698], [7.184, 9.766, 6.004], [5.627, 4.313, 5.375], [6.888, 3.154, 7.26], [1.04, 2.947, 11.336], [9.786, 10.264, 5.901], [10.114, 6.482, 6.28], [3.222, 9.884, 6.222], [6.782, 3.162, 5.632], [9.487, 7.246, 12.465], [0.578, 8.987, 14.722], [4.653, 4.762, 6.641], [9.652, 3.538, 5.916], [5.481, 5.828, 10.089], [10.026, 0.785, 14.153], [3.261, 10.345, 7.774], [5.875, 2.33, 9.686], [6.086, 6.072, 12.966], [2.078, 7.809, 9.654], [2.036, 9.437, 9.643], [0.452, 6.966, 11.879], [9.175, 4.836, 8.538], [6.327, 1.685, 5.141], [5.993, 0.391, 6.069], [7.413, 1.404, 11.81], [0.548, 0.122, 15.216], [0.166, 2.249, 5.774], [3.303, 5.57, 6.217], [0.756, 5.394, 11.992], [5.41, 5.811, 7.607], [2.508, 6.942, 6.634], [6.889, 10.353, 9.696], [4.072, 5.678, 10.881], [7.617, 9.01, 9.19], [2.224, 7.022, 8.226], [3.272, 8.268, 6.141], [9.987, 6.098, 7.872], [8.67, 9.215, 6.432], [1.891, 0.118, 5.6], [8.388, 8.386, 10.452], [4.352, 3.371, 7.478], [5.014, 0.42, 11.409], [10.084, 5.055, 5.469], [0.534, 0.724, 6.304], [9.764, 4.396, 9.994], [1.067, 7.062, 5.922], [0.026, 0.143, 16.734], [4.603, 5.728, 12.438], [8.748, 9.251, 8.053], [8.274, 3.358, 5.06], [9.363, 3.619, 7.499], [5.638, 2.512, 8.066], [3.28, 4.254, 10.606], [6.343, 1.046, 10.665], [6.021, 6.693, 14.456], [10.44, 4.121, 11.436], [4.597, 10.316, 5.501], [0.81, 0.624, 7.933], [6.348, 6.304, 8.807], [2.617, 2.774, 10.938], [3.839, 6.179, 17.79], [2.168, 0.381, 8.823], [7.698, 5.417, 8.802], [5.336, 0.676, 16.73], [0.658, 7.444, 10.369], [3.442, 9.242, 19.532], [7.305, 4.109, 17.369], [7.295, 2.977, 21.396], [1.937, 0.788, 24.507], [8.958, 1.737, 20.965], [3.967, 5.434, 20.869], [3.686, 7.187, 24.939], [3.686, 9.994, 24.88], [7.185, 9.996, 24.887], [7.188, 1.937, 24.938], [3.687, 4.745, 24.885], [9.176, 5.43, 18.753], [3.87, 4.648, 18.19], [1.473, 7.535, 19.756], [8.926, 4.791, 22.931], [3.475, 2.17, 12.196], [8.935, 7.513, 23.124], [8.936, 0.791, 24.51], [5.435, 10.039, 22.926], [4.548, 0.556, 13.9], [0.021, 8.813, 21.352], [3.79, 10.17, 15.727], [9.477, 8.103, 19.262], [1.937, 6.039, 24.512], [6.896, 8.352, 20.929], [1.851, 2.211, 18.593], [8.925, 10.04, 22.926], [7.824, 2.717, 14.246], [7.184, 4.747, 24.893], [5.435, 4.791, 22.93], [5.438, 0.79, 24.511], [1.591, 4.768, 20.052], [2.231, 6.2, 21.216], [4.727, 0.124, 19.991], [3.686, 1.935, 24.937], [0.187, 3.376, 23.412], [8.877, 4.848, 20.591], [2.942, 3.54, 19.537], [1.934, 4.787, 22.929], [7.204, 6.927, 16.614], [3.688, 8.625, 23.409], [1.937, 2.26, 23.12], [5.437, 7.512, 23.126], [1.934, 10.036, 22.924], [1.014, 0.488, 18.458], [7.992, 9.468, 19.672], [0.184, 9.995, 24.877], [0.187, 7.187, 24.937], [2.096, 0.583, 15.226], [10.197, 3.292, 21.256], [0.187, 8.624, 23.408], [4.764, 6.27, 16.449], [7.186, 3.38, 23.414], [5.567, 1.655, 20.891], [7.188, 7.189, 24.94], [3.687, 3.376, 23.411], [2.886, 9.856, 17.596], [8.129, 0.741, 13.62], [0.188, 1.936, 24.936], [8.935, 6.041, 24.515], [5.439, 2.263, 23.126], [7.323, 0.529, 20.721], [8.802, 5.602, 16.887], [5.438, 6.04, 24.515], [8.937, 2.264, 23.124], [0.185, 4.745, 24.883], [7.15, 9.806, 17.882], [5.503, 6.749, 20.942], [3.881, 2.752, 21.156], [1.936, 7.51, 23.122], [10.278, 6.38, 21.039], [7.186, 8.63, 23.412], [7.057, 5.629, 20.645], [3.694, 8.032, 21.293], [0.032, 7.738, 20.3], [2.734, 10.237, 12.305], [1.582, 7.702, 12.827], [3.053, 8.468, 14.747], [0.425, 4.869, 16.538], [1.689, 8.028, 14.316], [7.575, 1.667, 17.357], [0.975, 6.269, 16.486], [9.665, 0.414, 19.587], [9.281, 3.83, 12.577], [5.981, 2.631, 19.051], [3.877, 0.634, 12.504], [2.274, 6.562, 17.288], [5.878, 7.207, 15.903], [1.406, 6.61, 14.974], [5.398, 8.627, 15.953], [4.399, 7.255, 18.889], [7.273, 2.914, 18.287], [10.284, 7.163, 16.795], [8.494, 2.955, 19.244], [6.818, 0.376, 16.816], [1.859, 10.179, 20.011], [8.697, 4.995, 14.814], [7.44, 0.111, 15.466], [6.982, 4.7, 13.002], [8.225, 4.066, 13.716]]}, "structure_after_r2SCAN": {"cell_angstrom": [10.5, 10.5, 30.0], "elements": "O Si O O O O O O O O O O O Si Si Si O O Si Si O O O O Si Si O Si Si O Si O Si O O O O Si O Si Si O O O Si O O O O O Si O O O O O O O Si O Si O Si O O Si Si Si Si O O O Hf O O Hf Hf O O O O O O O O O O O O Hf O O O Hf O Hf O O O O O O Hf O Hf O O Hf Hf Hf O O Hf O O O Hf Hf O O O O Hf O Hf Hf O Hf O Hf O Hf O O Hf Hf O O O Hf O O O Hf O O P O O O O P O P O O O P O P O O O P O O P O O O O P", "tags": "0110011100010000110011011111000110010011100000101001011000011110001100111112112222211121222111121121222111221121222211221121212211222112221112121111111111111111111111111111", "positions_angstrom": [[9.02, 7.674, 5.941], [8.073, 8.126, 12.033], [3.154, 7.056, 10.559], [6.569, 7.898, 8.551], [5.704, 0.952, 7.593], [7.916, 9.387, 12.984], [6.746, 7.202, 12.099], [2.587, 1.724, 9.63], [7.184, 9.766, 6.004], [5.627, 4.313, 5.375], [6.888, 3.154, 7.26], [1.046, 2.99, 11.317], [9.786, 10.264, 5.901], [10.114, 6.482, 6.28], [3.222, 9.884, 6.222], [6.782, 3.162, 5.632], [9.381, 7.238, 12.431], [0.504, 9.167, 14.616], [4.653, 4.762, 6.641], [9.652, 3.538, 5.916], [5.452, 5.857, 10.075], [9.94, 0.91, 13.936], [3.261, 10.345, 7.774], [5.894, 2.383, 9.668], [5.982, 6.034, 12.881], [2.032, 7.822, 9.636], [2.004, 9.448, 9.644], [0.337, 6.994, 11.802], [9.175, 4.836, 8.538], [6.327, 1.685, 5.141], [5.993, 0.391, 6.069], [7.339, 1.407, 11.78], [0.49, 0.319, 15.016], [0.166, 2.249, 5.774], [3.303, 5.57, 6.217], [0.693, 5.438, 11.983], [5.41, 5.811, 7.607], [2.508, 6.942, 6.634], [6.92, 10.397, 9.623], [4.012, 5.704, 10.804], [7.609, 9.02, 9.175], [2.224, 7.022, 8.226], [3.272, 8.268, 6.141], [9.987, 6.098, 7.872], [8.67, 9.215, 6.432], [1.891, 0.118, 5.6], [8.328, 8.427, 10.477], [4.352, 3.371, 7.478], [4.943, 0.42, 11.176], [10.084, 5.055, 5.469], [0.534, 0.724, 6.304], [9.752, 4.397, 9.99], [1.067, 7.062, 5.922], [-0.09, 0.477, 16.521], [4.507, 5.669, 12.36], [8.748, 9.251, 8.053], [8.274, 3.358, 5.06], [9.363, 3.619, 7.499], [5.638, 2.512, 8.066], [3.203, 4.32, 10.434], [6.331, 1.06, 10.584], [5.807, 6.552, 14.396], [10.421, 4.136, 11.432], [4.597, 10.316, 5.501], [0.81, 0.624, 7.933], [6.348, 6.304, 8.807], [2.597, 2.842, 10.834], [3.502, 6.639, 17.661], [2.168, 0.381, 8.823], [7.698, 5.417, 8.802], [5.164, 0.993, 16.399], [0.585, 7.429, 10.286], [2.944, 9.64, 19.187], [6.9, 4.442, 17.033], [6.537, 3.543, 21.148], [1.15, 1.307, 24.276], [8.171, 2.272, 20.821], [3.189, 5.894, 20.693], [2.899, 7.706, 24.707], [2.898, 10.513, 24.648], [6.397, 10.515, 24.656], [6.4, 2.456, 24.706], [2.899, 5.264, 24.653], [8.696, 5.798, 18.567], [3.399, 5.102, 18.037], [0.682, 8.026, 19.55], [8.139, 5.31, 22.7], [3.551, 2.284, 12.034], [8.148, 8.032, 22.892], [8.148, 1.31, 24.278], [4.648, 10.558, 22.694], [4.671, 0.689, 13.652], [-0.969, 9.314, 20.996], [3.761, 10.299, 15.425], [8.675, 8.408, 18.942], [1.149, 6.558, 24.28], [6.21, 8.814, 20.948], [1.167, 2.781, 18.4], [8.138, 10.559, 22.694], [7.73, 2.766, 14.203], [6.397, 5.266, 24.661], [4.648, 5.31, 22.699], [4.65, 1.309, 24.28], [0.858, 5.314, 19.792], [1.465, 6.714, 20.99], [4.062, 0.63, 19.714], [2.899, 2.454, 24.706], [-0.6, 3.895, 23.18], [8.153, 5.331, 20.377], [2.253, 4.124, 19.305], [1.147, 5.306, 22.698], [7.03, 7.201, 16.427], [2.901, 9.144, 23.177], [1.15, 2.779, 22.888], [4.649, 8.031, 22.894], [1.146, 10.555, 22.693], [0.108, 1.174, 18.321], [7.432, 9.875, 19.787], [-0.603, 10.514, 24.646], [-0.6, 7.706, 24.706], [2.036, 0.749, 15.012], [9.485, 3.794, 21.085], [-0.6, 9.143, 23.176], [4.532, 6.741, 16.42], [6.399, 3.9, 23.183], [4.869, 2.187, 20.546], [6.4, 7.708, 24.708], [2.9, 3.895, 23.18], [3.179, 9.702, 17.222], [8.007, 0.773, 13.59], [-0.599, 2.455, 24.705], [8.148, 6.56, 24.283], [4.651, 2.782, 22.894], [6.585, 1.022, 20.601], [8.542, 5.868, 16.689], [4.65, 6.559, 24.284], [8.149, 2.783, 22.892], [-0.602, 5.264, 24.651], [6.726, 10.184, 17.903], [4.775, 7.166, 20.814], [3.166, 3.234, 20.869], [1.149, 8.029, 22.89], [9.522, 6.875, 20.878], [6.399, 9.148, 23.18], [6.354, 6.139, 20.341], [2.953, 8.504, 21.056], [-0.77, 8.158, 20.008], [2.71, 10.399, 12.222], [1.425, 7.843, 12.687], [2.977, 8.555, 14.517], [0.255, 5.177, 16.547], [1.58, 8.18, 14.166], [7.289, 2.007, 17.236], [0.718, 6.59, 16.363], [8.932, 0.936, 19.516], [9.245, 3.817, 12.542], [5.443, 3.008, 18.672], [3.905, 0.743, 12.324], [1.953, 7.072, 17.179], [5.722, 7.426, 15.683], [1.22, 6.793, 14.852], [5.424, 8.884, 15.427], [4.001, 7.653, 18.844], [6.779, 3.298, 17.999], [9.983, 7.454, 16.551], [7.877, 3.442, 19.083], [6.598, 0.659, 16.722], [1.234, 10.552, 19.349], [8.584, 5.078, 14.69], [7.425, 0.286, 15.509], [6.925, 4.689, 12.845], [8.145, 4.091, 13.631]]}, "run_times": ["melt and quench of 2 cells with the learned potential PET-MAD, 64 runs (172 atoms): 2,562 to 6,478 s each on 4 vCPUs (AMD EPYC, Intel Xeon).", "r²SCAN relaxation, 127 runs (172 atoms): 106 to 929 s each on 16 vCPUs (AMD EPYC, Intel Xeon).", "HSE06 single point, 4 runs (172 atoms): 365 to 768 s each on 16 vCPUs (AMD EPYC, Intel Xeon)."]}